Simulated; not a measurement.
{"kind": "a ferroelectric domain wall's energy and its barrier to moving", "material": "LiTaO₃", "phase": "the lithium niobate structure (R3c, on hexagonal axes), whose non-polar parent is R-3c", "condition": "on its own relaxed lattice", "wall": "180° wall on (10-10), the X wall", "method": "Plane-wave PAW DFT at 0 K, with no applied field and no zero-point energy, in our DFT code, whose builds are named with the runs below. The main method is r²SCAN+rVV10, on whose forces the structures were relaxed. The periodic cell has 170 sites and two walls, and is 25 Å long. Its first two vectors are the single domain's, and its third was free. The two domains were joined at a plane and relaxed, from 2 starts. The learned potential PET-MAD then relaxed 15 shaken or shifted copies of one wall, and DFT tried 2 of the other forms that it found. The step is a climbing elastic band of 15 images, on which one wall moves by 1.48 Å to its next like place, everywhere at once. PET-MAD relaxed 2 starting paths, and DFT 1 of them, with steps that the potential proposed. Since the path can have several humps, each method's barrier is its highest single point among the images that lie over 60% of the way up its band, or up the main method's, less any that ties with the top. LDA and HSE06 may have a lower path of their own, or a higher point between two images. All that was done again in r²SCAN and PBEsol, each from its own relaxed crystal. The values in LDA and HSE06 are single points on the main method's structures, stretched to each one's own lattice, which tend to agree better than separate relaxations would. Our DFT code's energies are on a 2×4×1 k-mesh through Γ, where the relaxations had it shifted, at a cutoff of 540 eV (510 in HSE06). Its search for lower electronic states was on for each of those points, which were closed shells, without spin. A real wall moves far more easily, by small nuclei and with the help of heat.", "numerical_checks": "In a few early wurtzites and PbTiO₃, VASP's wall energies and barriers on the same structures lay within 3% of these. In 19 walls a search three times as wide changed no energy by over 0.1%, and lowered no barrier by over 3.4 mJ/m² (7%). In short cells of 17 wurtzites and PbTiO₃ the RPA's wall energies lay 3 to 14% over r²SCAN's, and its barriers within 9%. In AgI, CuI and CuBr its energies were 25 to 290% higher, and its barriers up to 41%. In nine fluorites its energies lay within 3%, but for the Pbca wall's, which were about 10 mJ/m² (35 to 71%) lower, and its barriers were up to 54% higher. In longer cells GaN's values moved by under 1%, and the energy and barrier of PbTiO₃'s 90° wall by 1.5 and 11%.", "series": ["Domain walls in LiTaO₃, on its own relaxed lattice, changing the wall", "The 180° wall on (10-10), the X wall, in bulk LiTaO₃ that is strained across its polar axis, changing the biaxial strain", "The 180° wall on (10-10), the X wall, in crystals of the lithium niobate family on their own lattices, changing the crystal"], "lab_check": "No measured barrier or binding energy was found, nor any directly measured wall energy, so those are unchecked. The main method met all three marks on walls' structure, which were set beforehand. Across LiNbO₃'s Y wall Nb's shift changes by 55.5 pm, against an imaged 55 (1% more), and goes from −90% to +90% in 4.8 Å, against 2.6 to 5.2 (arXiv:1807.06525). The Y wall is 11% lower than the X wall, and is the one that real domains favour (as quoted in arXiv:1611.02059).", "doubts": ["Some of these results are doubtful; see the notes after them."], "wall_energy_mJ_per_m2": {"r²SCAN+rVV10": 93.7, "r²SCAN": 91.8, "PBEsol": 77.0, "LDA": 74.0, "HSE06": 83.9}, "barrier_to_one_step_mJ_per_m2": {"r²SCAN+rVV10": 14.6, "r²SCAN": 13.0, "PBEsol": 11.9, "LDA": 14.5, "HSE06": 10.9}, "agreement": "The methods agree on the sign of the wall's energy, and span 21% of the largest value. The methods agree on the sign of the barrier, and span 25% of the largest value.", "frame": "The wall lies in the xy plane, with the domain A above it and B below, and a step moves it upwards, so that B grows. From the non-polar parent, A's cations are shifted against its anions towards +x, and B's towards −x, and at a 90° wall both towards +z as well. A row is a line of atoms along x.", "in_r²SCAN+rVV10": {"single_domain": {"lattice_Å": {"a": 5.117, "c": 13.766}, "change_of_polarisation_as_the_wall_passes_by_Berry_phases_µC_per_cm2": 121.4}, "expansion_across_the_wall_pm": 1, "offset_of_A's_Ta_lattice_from_B's_along_x_and_y_pm": [17, 0], "width_2ξ_of_a_tanh_profile_Å": 2.1, "largest_polar_shift_along_y_in_the_wall_Å": 0.0, "rows_across_the_wall": {"columns": "element, height above the wall (Å), shift along x (Å) from the middle of its 6 oxygens, or for Li of the triangle that it passes through", "rows": ["Ta -5.2 -0.187", "Li -5.2 -0.647", "Ta -3.7 -0.173", "Li -3.7 -0.641", "Ta -2.2 -0.142", "Li -2.2 -0.586", "Ta -0.7 -0.093", "Li -0.7 -0.542", "Ta 0.7 0.094", "Li 0.7 0.542", "Ta 2.2 0.143", "Li 2.2 0.585", "Ta 3.7 0.174", "Li 3.7 0.642", "Ta 5.2 0.190", "Li 5.2 0.645"]}, "bonds_and_charges": {"about": "An ion's neighbours are the counter-ions within 1.27 times the mean of its three shortest bonds.", "in_a_domain": {"Li": {"ions_by_number_of_neighbours": {"6": 2}, "shortest_mean_longest_bond_Å": [2.017, 2.144, 2.27], "least_and_most_Bader_charge": [0.9, 0.9]}, "Ta": {"ions_by_number_of_neighbours": {"6": 2}, "shortest_mean_longest_bond_Å": [1.911, 1.989, 2.067], "least_and_most_Bader_charge": [3.04, 3.04]}, "O": {"least_and_most_Bader_charge": [-1.32, -1.32]}}, "within_2.9_Å_of_the_wall": {"O": {"least_and_most_Bader_charge": [-1.35, -1.28]}, "Li": {"ions_by_number_of_neighbours": {"6": 8}, "shortest_mean_longest_bond_Å": [1.986, 2.165, 2.418], "least_and_most_Bader_charge": [0.9, 0.9]}, "Ta": {"ions_by_number_of_neighbours": {"6": 8}, "shortest_mean_longest_bond_Å": [1.923, 1.983, 2.054], "least_and_most_Bader_charge": [3.05, 3.06]}}, "the_same_at_the_top_of_the_step": {"O": {"least_and_most_Bader_charge": [-1.35, -1.28]}, "Li": {"ions_by_number_of_neighbours": {"3": 1, "6": 7}, "shortest_mean_longest_bond_Å": [1.927, 2.15, 2.48], "least_and_most_Bader_charge": [0.9, 0.9]}, "Ta": {"ions_by_number_of_neighbours": {"6": 8}, "shortest_mean_longest_bond_Å": [1.919, 1.983, 2.071], "least_and_most_Bader_charge": [3.05, 3.07]}}}, "step": {"wall's_area_in_the_cell_Å2": 70.4, "images'_energies_meV": [0, 7, 21, 39, 54, 62, 64, 61, 62, 63, 64, 61, 52, 37, 21, 7, 0], "share_of_the_step's_dipole_by_formal_charges": [0.0, 0.06, 0.12, 0.18, 0.23, 0.29, 0.36, 0.44, 0.58, 0.6, 0.67, 0.72, 0.77, 0.83, 0.88, 0.93, 1.0], "furthest_move": "Li, by 1.07 Å", "field_that_would_tilt_every_image_below_the_start_to_first_order_MV_per_cm": 2.9}}, "in_r²SCAN": {"lattice_Å": {"a": 5.137, "c": 13.802}, "change_of_polarisation_as_the_wall_passes_by_Berry_phases_µC_per_cm2": 121.7, "width_2ξ_Å": 2.2}, "in_PBEsol": {"lattice_Å": {"a": 5.139, "c": 13.773}, "change_of_polarisation_as_the_wall_passes_by_Berry_phases_µC_per_cm2": 117.2, "width_2ξ_Å": 2.2}, "band_edges": {"about": "On the k-mesh, with the potentials lined up in the middles of the domains.", "r²SCAN+rVV10": {"gap_of_a_single_domain_eV": 4.382, "gap_of_the_cell_with_walls_eV": 3.996, "shifts_of_its_valence_and_conduction_edges_eV": [0.04, -0.35]}, "HSE06": {"gap_of_a_single_domain_eV": 5.42, "gap_of_the_cell_with_walls_eV": 5.032, "shifts_of_its_valence_and_conduction_edges_eV": [0.04, -0.35]}}, "structure_in_r²SCAN+rVV10": {"about": "The atoms within 5.5 Å of the plane where the domains were joined, in Å.", "cell": [[13.766, 0.0, 0.0], [0.0, 5.117, 0.0], [4.593, 2.558, 25.132]], "atoms": ["O 12.588 0.861 -5.376", "O 5.705 4.156 -5.375", "Li 2.762 2.514 -5.168", "Li 9.645 2.503 -5.168", "Ta -0.220 2.507 -5.175", "Ta 6.662 2.510 -5.175", "O 3.412 0.606 -5.130", "O 10.295 4.411 -5.130", "O 7.996 0.942 -5.024", "O 1.113 4.075 -5.024", "O 7.999 3.419 -3.901", "O 1.116 1.598 -3.901", "Li 11.934 -0.047 -3.694", "Li 5.051 -0.052 -3.694", "Ta 8.970 -0.051 -3.710", "Ta 2.087 -0.048 -3.710", "O 12.575 3.155 -3.657", "O 5.692 1.862 -3.657", "O 3.410 3.511 -3.542", "O 10.292 1.506 -3.542", "O 3.399 0.878 -2.419", "O 10.282 4.139 -2.419", "Li 7.381 2.513 -2.209", "Li 0.499 2.504 -2.209", "Ta 4.390 2.513 -2.208", "Ta 11.273 2.504 -2.208", "O 7.992 0.587 -2.177", "O 1.109 4.430 -2.177", "O 12.561 0.930 -2.076", "O 5.678 4.087 -2.076", "O 12.576 3.411 -0.948", "O 5.694 1.606 -0.948", "Li 2.774 -0.040 -0.771", "Li 9.657 -0.060 -0.771", "Ta -0.183 -0.047 -0.753", "Ta 6.700 -0.053 -0.752", "O 3.323 3.168 -0.730", "O 10.206 1.849 -0.730", "O 7.911 3.495 -0.543", "O 1.028 1.521 -0.543", "O 7.889 0.937 0.543", "O 1.007 4.080 0.543", "Li 13.027 2.518 0.771", "Li 6.144 2.498 0.771", "Ta 9.101 2.505 0.753", "Ta 2.218 2.512 0.753", "O 12.478 0.610 0.730", "O 5.595 4.407 0.731", "O 3.225 0.853 0.948", "O 10.107 4.164 0.948", "O 3.240 3.488 2.077", "O 10.123 1.529 2.077", "Li 8.418 5.071 2.208", "Li 1.535 5.062 2.208", "Ta 4.528 5.063 2.207", "Ta 11.411 5.071 2.207", "O 7.809 3.146 2.178", "O 0.926 1.871 2.178", "O 12.402 3.437 2.420", "O 5.519 1.580 2.420", "O 12.390 0.954 3.542", "O 5.507 4.064 3.542", "Li 3.868 2.512 3.696", "Li 10.751 2.505 3.696", "Ta 13.715 2.509 3.711", "Ta 6.832 2.508 3.711", "O 3.226 0.598 3.656", "O 10.109 4.419 3.656", "O 7.802 0.861 3.900", "O 0.919 4.156 3.900", "O 7.804 3.503 5.025", "O 0.921 1.514 5.025", "Li 13.035 5.072 5.165", "Li 6.152 5.062 5.165", "Ta 9.141 5.070 5.173", "Ta 2.258 5.064 5.173", "O 12.390 3.163 5.134", "O 5.507 1.854 5.134", "O 3.213 3.420 5.378", "O 10.096 1.597 5.378"]}, "notes_on_the_results": {"doubts": ["In r²SCAN+rVV10: The cell's two walls aren't alike, so the energy rests on their mean, while the step is one's."]}, "run_times": ["r²SCAN+rVV10 relaxation of the unit cell in our DFT code, with starts or steps proposed by the learned potential PET-MAD, and its Berry phases (10 atoms): 64 s on 8 vCPUs (AMD EPYC).", "r²SCAN+rVV10 relaxations and elastic bands of a clean wall in our DFT code, with starts or steps proposed by the learned potential PET-MAD (170 atoms): 3,725 s on 8 vCPUs (AMD EPYC).", "r²SCAN+rVV10 elastic band in our DFT code, repeated with more images, with starts or steps proposed by the learned potential PET-MAD (170 atoms): 2,567 s on 16 vCPUs (AMD EPYC).", "r²SCAN+rVV10 single points in our DFT code, with a search for lower electronic states (170 atoms): 2,532 s on 16 vCPUs (AMD EPYC).", "LDA relaxation of the unit cell in our DFT code, with starts or steps proposed by the learned potential PET-MAD, and its Berry phases (10 atoms): 52 s on 8 vCPUs (AMD EPYC).", "LDA single points in our DFT code, with a search for lower electronic states (170 atoms): 1,363 s on 16 vCPUs (Intel Xeon).", "HSE06 relaxation of the unit cell in our DFT code, with starts or steps proposed by the learned potential PET-MAD (10 atoms): 95 s on 8 vCPUs (AMD EPYC).", "HSE06 single points in our DFT code, with a search for lower electronic states (170 atoms): 373 s on one H100.", "r²SCAN relaxation of the unit cell in our DFT code, with starts or steps proposed by the learned potential PET-MAD, and its Berry phases (10 atoms): 80 s on 8 vCPUs (AMD EPYC).", "r²SCAN relaxations and elastic bands of a clean wall in our DFT code, with starts or steps proposed by the learned potential PET-MAD (170 atoms): 3,232 s on 8 vCPUs (AMD EPYC).", "r²SCAN elastic band in our DFT code, repeated with more images, with starts or steps proposed by the learned potential PET-MAD (170 atoms): 2,578 s on 16 vCPUs (Intel Xeon).", "r²SCAN single points in our DFT code, with a search for lower electronic states (170 atoms): 2,200 s on 16 vCPUs (Intel Xeon 6975P-C).", "PBEsol relaxation of the unit cell in our DFT code, with starts or steps proposed by the learned potential PET-MAD, and its Berry phases (10 atoms): 60 s on 8 vCPUs (AMD EPYC).", "PBEsol relaxations and elastic bands of a clean wall in our DFT code, with starts or steps proposed by the learned potential PET-MAD (170 atoms): 2,485 s on 8 vCPUs (AMD EPYC).", "PBEsol elastic band in our DFT code, repeated with more images, with starts or steps proposed by the learned potential PET-MAD (170 atoms): 2,923 s on 16 vCPUs (Intel Xeon).", "PBEsol single points in our DFT code, with a search for lower electronic states (170 atoms): 707 s on 16 vCPUs (AMD EPYC)."]}